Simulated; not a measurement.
{"formula": "CsCuPuS3", "space_group": "Cmcm", "property": "refractive index and optical absorption", "method": {"name": "r²SCAN+rVV10 by independent particles, moved to HSE06's gap, without excitons, local fields, phonons or spin–orbit coupling", "program": "dft", "known_error": "We have no test on magnets, and in our tests on 54 other crystals with direct gaps over 1.2 eV, it missed the refractive index measured below the gap by 3% on average."}, "notes": ["Spin–orbit coupling, which is left out, splits a partly filled f shell, and may change the gap and this spectrum markedly.", "The onsets share the error of HSE06's gap. We have no test on such magnets, and in our tests on four magnetic dioxides of actinides HSE06 missed the measured gap by 0.3 eV on average.", "Coordinates of k are in the reciprocal axes of the conventional cell.", "The remaining notes are on the crystal's structure and ground state.", "A partly filled 5f shell has several states in r²SCAN, and a calculation can end in one that is up to 0.1 eV per atom above the lowest, with another gap and another ranking of the magnetic orders.", "r²SCAN puts the filled 5f levels of plutonium too high and the empty ones too low, so the real gap may be much wider than r²SCAN's.", "r²SCAN+rVV10 can choose the wrong magnetic order, or give one to a crystal that really has none."], "caution": "Some of these results are doubtful; see the notes after them.", "values": {"refractive_index_at_long_wavelengths": 2.59, "electronic_permittivity": 6.77, "refractive_index_at_589_nm": 3.24, "refractive_index_at_589_nm_by_polarisation": {"along a": 3.34, "along b": 2.37, "along c": 4.02}, "birefringence_at_long_wavelengths": 0.652, "birefringence_at_589_nm": 1.655, "abbe_number": null, "onset_of_direct_absorption_at_1_per_μm_eV": 1.72, "onset_above_band_gap_eV": 0.48, "onset_of_direct_absorption_at_10_per_μm_eV": 1.87, "direct_absorption_at_589_nm_per_μm": 15, "efficiency_of_an_ideal_solar_cell_0.5_μm_thick_by_direct_absorption_percent": 19.2}, "structure": {"cell": {"a": 3.996, "b": 15.064, "c": 10.293}, "sites": [["Cs", "4c", 0, 0.26, 0.25], ["Cu", "4c", 0, 0.5359, 0.25], ["Pu", "4a", 0, 0, 0], ["S", "4c", 0, 0.949, 0.25], ["S", "8f", 0, 0.3865, 0.559]], "relaxed_in": "r²SCAN+rVV10", "starting_structure": "a calculated one from the Alexandria database"}, "ground_state": {"method": "r²SCAN+rVV10", "program": "dft", "energy_above_hull_meV_per_atom": 0, "magnetic_order": "ferromagnetic", "kind_of_order_is_decided_in_this_method": false}, "notes_on_the_results": {"notes": ["Every transition is moved up by 1.07 eV, which makes the least direct gap 1.56 eV, as in HSE06. The band gap in HSE06 is 1.24 eV, and without phonons nothing is absorbed between the two.", "The transition across r²SCAN+rVV10's least direct gap, at a point near k = (0.22, 0, 0), is forbidden or nearly so: its Kane energy 2|p|²/m is under 0.01 eV. No transition at that point up to 3.0 eV higher has a mean Kane energy of 1 eV.", "Some polarisation reaches 1 per μm at 1.70 eV, and at 1.98 eV all of them do, a spread of 0.28 eV. By axis, it is first reached at 1.70 eV along a, 1.98 eV along b and 1.73 eV along c.", "Up to 9 eV, the mean ε₂, smoothed by 0.1 eV, has peaks of 8.0 at 2.2 eV and 4.8 at 5.9 eV.", "Light of 589 nm lies above the direct gap, so the index there is the real part of a complex one, which we haven't tested and which can change fast with the wavelength. The mean index doesn't rise from 656 nm to 486, where it is 3.37 and 2.11, so it has no Abbe number.", "The mean indices, the absorption, its onsets and the efficiency are from n and k averaged over the three principal polarisations, whose permittivities are the eigenvalues of the complex tensor. The electronic permittivity is the mean of those eigenvalues in the static limit, and so needn't be the mean index squared. At 589 nm the three polarisations have indices of 2.37, 3.34 and 4.02, and coefficients 4πk/λ of 1.5, 15 and 29 per μm. Where the polarisations differ much, a real film or powder can be far from their mean, depending on its grains' size and orientation.", "Sunlight (AM1.5G) offers 37.9 mA/cm² above the band gap of 1.24 eV, of which a film 500 nm thick on a mirror, with no reflection at its front, absorbs 22.3 by direct transitions. With only the radiative loss of a perfect absorber with that gap, a film's efficiency would be 19.2%. With so indirect a gap a real film also absorbs with a phonon's help, as silicon does, and could be far more efficient. That is as uncertain as the absorption near the edge.", "The shift exceeds the gap that it corrects, so the strength of the absorption near the edge is uncertain. Where that absorption is strong, the index is uncertain too, even at long wavelengths. In a magnet one shift for all transitions is crude, and those within an ion's own shell, which colour many such crystals, are missing. With Pu, spin–orbit coupling could lower the edge by anything from almost nothing to about 1.2 eV, and no value from this spectrum is corrected for that. If p, d or f levels of Pu form a band edge, spin–orbit coupling mixes them, which can brighten a weak or forbidden transition, though not one that parity forbids, and can shrink the spread between polarisations. r²SCAN+rVV10 misplaces the f levels of Pu, so the transitions from or to them are unreliable.", "The remaining notes are on the crystal's structure and ground state.", "The ground state's moments on plutonium are the spins alone, without the orbital moments that spin–orbit coupling brings. The real moments on plutonium, and their order, may be quite different, or they may vanish.", "The magnetic order is undecided, since the lowest states are too close to rank with confidence."]}, "run_times": {"this_property": ["HSE06 single point with band energies, 2 runs (12 atoms, 24 k-points, bands at 5 k-points, spin-polarised): 3.2 to 19 min each on 16 vCPUs.", "PBEsol+U single point, 3 runs (12 atoms, 10 k-points, spin-polarised): 20 s to 2.8 min each on 4 vCPUs (Intel Xeon), summing to 3.5 min.", "PBEsol+U search for the lowest filling of the orbitals (12 atoms, 10 k-points, spin-polarised, light settings): 5.2 min on 4 vCPUs (Intel Xeon).", "r²SCAN+rVV10 single point with independent-particle optics, 2 runs (12 atoms, 120 k-points, spin-polarised): 84 s (1 k-point for the optics, 40 empty bands) and 11 min (81 empty bands, k·p interpolation between the k-points) on 16 vCPUs (Intel Xeon).", "Together these used 9.9 vCPU-hours."]}}